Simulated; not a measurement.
{"material": "NbS on AlN(000-1)", "family": "contacts to nitride semiconductors", "design": {"semiconductor": "AlN", "face": "(000-1)", "contact": "NbS"}, "name": "NbS on AlN(000-1)", "semiconductor": "AlN", "semiconductor_face": "(000-1)", "contact": "NbS", "contact_structure": "relaxed from COD 1539266", "contact_space_group": "P6_3/mmc", "spin": "none, so any magnetic order is left out", "terminating_element": null, "segregated_element": null, "method": "Periodic cells of alternating semiconductor and contact, each with two interfaces and its own orientation of the contact, which takes the strain. The learned potential PET-MAD chose each cell's endings and arrangement. Our DFT code then relaxed all but the semiconductor's middle in r²SCAN (PAW, 480 eV). A barrier joins r²SCAN's Fermi level to the bulk's HSE06 band edges through the electrostatic potential in that middle, with spin–orbit coupling in the valence edge. It is the named face's, and the interface energy is the mean of that face's and the opposite one's. The interface energy is against the bulk semiconductor and the strained contact, whose strain energy is the learned potential's, at the chemical potentials given, which are in the middle of any range that is left free, and against the pure element for any added atoms. That with no reservoir has each cell at the potentials that favour it least, of those that the two crystals allow. A relaxation has settled once its forces are under 0.12 eV/Å and the next step promises under 0.03 eV, or once they are under 0.35 eV/Å and two steps have gained under 0.03 eV.", "check_against_measurements": {"summary": "This method failed its comparison with measurements on such contacts. Against published electron barriers of 13 contacts on GaN and AlN, it was 1.16 eV off (root mean square), though studies of n-type and p-type layers differ by more than that among themselves. Within one study, the difference between two contacts was 1.00 eV off, which is worse than the 0.42 eV of predicting none. AlGaN₂, BN, most compounds and interface energies are unchecked. That comparison came before the search was made to favour stoichiometric faces, and a rerun of most of its cases was still worse than predicting none. The calculated gaps of GaN and AlN are 3.15 and 5.61 eV, against a measured 3.43 (Liu et al., MRS Proceedings) and 6.02 (Physical Review B 82, 075208, 2010). So these values are this method's, and aren't known to be a real contact's.", "properties": {}}, "notes": ["with one cell, the barrier is that of the arrangement found, and another search could give a different one", "on this polar face the barrier is rough, as the potential's slope in the semiconductor's middle is followed in a straight line to the face", "every interface is clean and at 0 K; the search lets the outer 3 to 4 Å of each crystal mix, which for a reactive metal can take up most or all of the contact, as that may be only 11 Å thick", "the search is short and can miss the lowest arrangement, and the barriers have no image lowering or band bending", "the k-mesh is shifted to leave out the zone's centre, so states at a band's very edge aren't sampled; a negative barrier means that the Fermi level lies in the band, and its size is rough", "VASP supplied the band edges' small steps from the k-mesh to the true extrema, and the spin–orbit shift", "in choosing the cells, any more or less N than a stoichiometric face has was priced at whichever end of the semiconductor's range of chemical potentials favours it least", "the search could add or remove outer atoms, so the element that meets the contact needn't be the one that usually ends this face"], "electron_barrier_eV": 2.95, "hole_barrier_eV": 2.66, "hse06_band_gap_eV": 5.61, "interface_energy_J_per_m2": 1.24, "interface_energy_with_no_reservoir_J_per_m2": 1.93, "values_are": "means over the cells", "cells_without_a_result": 0, "barrier_standard_error_eV": 0.27, "barrier_standard_error_is": "from the 0.27 eV by which such a contact's cells usually scatter", "chemical_potentials_against_the_elements_eV": {"Al": -1.63, "N": -1.63, "Nb": -1.07, "S": -1.07}, "cells": [{"contact_face": "(0001)", "contact_strains_percent": [-5.8, -5.8], "area_angstrom2": 25.1, "formula": "Al27N27Nb13S15", "electron_barrier_eV": 2.95, "hole_barrier_eV": 2.66, "interface_energy_J_per_m2": 1.24, "rough_electron_barrier_at_the_opposite_face_eV": 0.68, "k_mesh": [6, 6, 1], "largest_force_eV_per_angstrom": 0.045, "relaxation_settled": true, "thickest_mixed_layer_angstrom": 0.0, "contact_atoms": 28, "contact_atoms_over_3.6_angstrom_from_the_semiconductors": 21, "structure_from_the_learned_potential": {"lattice_angstrom": [[4.659, 2.69, 0.0], [-4.659, 2.69, 0.0], [-0.006, -0.01, 39.949]], "species": ["Nb", "Nb", "Nb", "S", "S", "S", "Al", "Al", "Al", "N", "N", "N", "Al", "Al", "Al", "N", "N", "N", "Al", "Al", "Al", "N", "N", "N", "Al", "Al", "Al", "N", "N", "N", "Al", "Al", "Al", "N", "N", "N", "Al", "Al", "Al", "N", "N", "N", "Al", "Al", "Al", "N", "N", "N", "Al", "Al", "Al", "N", "N", "N", "Al", "Al", "Al", "N", "N", "N", "Nb", "S", "S", "S", "Nb", "Nb", "Nb", "S", "S", "S", "Nb", "Nb", "Nb", "S", "S", "S", "Nb", "Nb", "Nb", "S", "S", "S"], "cartesian_positions_angstrom": [[-3.096, 1.8, -14.148], [3.116, 1.8, -14.148], [0.01, 1.8, -14.148], [-4.648, 2.694, -12.508], [-1.542, 2.694, -12.508], [1.564, 2.694, -12.508], [-1.55, 2.69, -10.188], [1.555, 2.69, -10.188], [-4.656, 2.69, -10.188], [0.002, 3.586, -9.674], [-3.104, 3.586, -9.674], [-1.551, 0.896, -9.674], [0.001, 3.586, -7.721], [-3.105, 3.586, -7.721], [-1.552, 0.896, -7.721], [1.554, 2.689, -7.185], [0.001, 5.379, -7.185], [-1.552, 2.689, -7.185], [-1.552, 2.689, -5.255], [0.001, -0.0, -5.255], [1.554, 2.689, -5.255], [1.553, 0.896, -4.699], [-1.553, 0.896, -4.699], [0.0, 3.586, -4.699], [1.553, 0.897, -2.781], [-1.553, 0.897, -2.781], [0.0, 3.586, -2.781], [-1.553, 2.69, -2.193], [0.0, 0.0, -2.193], [1.553, 2.69, -2.193], [-1.553, 2.69, -0.294], [0.0, 0.0, -0.294], [1.553, 2.69, -0.294], [1.553, 0.897, 0.294], [-1.553, 0.897, 0.294], [0.0, 3.586, 0.294], [1.553, 0.897, 2.193], [-1.553, 0.897, 2.193], [0.0, 3.586, 2.193], [-1.553, 2.69, 2.781], [0.0, 0.0, 2.781], [1.553, 2.69, 2.781], [-1.553, 2.691, 4.672], [0.001, -0.001, 4.672], [1.555, 2.691, 4.672], [1.55, 0.898, 5.282], [-1.55, 0.898, 5.282], [0.0, 3.582, 5.282], [-1.544, 0.902, 7.164], [1.544, 0.902, 7.164], [0.0, 3.576, 7.165], [0.001, 5.359, 7.782], [-1.57, 2.7, 7.782], [1.572, 2.7, 7.783], [0.002, 5.269, 9.653], [-1.646, 2.746, 9.654], [1.649, 2.745, 9.655], [0.001, 3.477, 10.291], [1.459, 0.951, 10.291], [-1.457, 0.951, 10.293], [0.002, 1.789, 11.635], [-1.574, 2.705, 13.279], [0.001, 5.355, 13.281], [1.577, 2.705, 13.28], [3.106, 1.795, 14.929], [0.005, 1.795, 14.936], [-3.105, 1.798, 14.929], [1.557, 0.897, 16.809], [-1.551, 0.897, 16.81], [0.003, 3.588, 16.809], [3.109, 1.794, 18.557], [0.004, 1.794, 18.551], [-3.103, 1.794, 18.557], [-1.548, 2.689, 20.351], [0.004, 0.0, 20.351], [1.557, 2.689, 20.351], [3.11, 1.792, 22.155], [0.004, 1.792, 22.155], [-3.102, 1.792, 22.156], [1.557, 0.895, 23.892], [-1.549, 0.895, 23.892], [0.004, 3.585, 23.892]]}, "structure_relaxed_in_r2scan": {"lattice_angstrom": [[4.659, 2.69, 0.0], [-4.659, 2.69, 0.0], [0.001, -0.001, 39.864]], "species": ["Nb", "Nb", "Nb", "S", "S", "S", "Al", "Al", "Al", "N", "N", "N", "Al", "Al", "Al", "N", "N", "N", "Al", "Al", "Al", "N", "N", "N", "Al", "Al", "Al", "N", "N", "N", "Al", "Al", "Al", "N", "N", "N", "Al", "Al", "Al", "N", "N", "N", "Al", "Al", "Al", "N", "N", "N", "Al", "Al", "Al", "N", "N", "N", "Al", "Al", "Al", "N", "N", "N", "Nb", "S", "S", "S", "Nb", "Nb", "Nb", "S", "S", "S", "Nb", "Nb", "Nb", "S", "S", "S", "Nb", "Nb", "Nb", "S", "S", "S"], "cartesian_positions_angstrom": [[-3.108, 1.806, -14.175], [3.108, 1.806, -14.175], [-0.0, 1.802, -14.179], [-4.659, 2.699, -12.523], [-1.552, 2.699, -12.524], [1.552, 2.699, -12.524], [-1.554, 2.69, -10.234], [1.552, 2.69, -10.234], [-4.66, 2.69, -10.232], [-0.0, 3.586, -9.66], [-3.106, 3.586, -9.661], [-1.554, 0.897, -9.661], [-0.001, 3.586, -7.748], [-3.106, 3.586, -7.748], [-1.554, 0.896, -7.748], [1.552, 2.69, -7.174], [-0.0, 5.38, -7.174], [-1.554, 2.69, -7.174], [-1.553, 2.69, -5.264], [-0.0, -0.0, -5.264], [1.553, 2.69, -5.264], [1.553, 0.896, -4.69], [-1.553, 0.896, -4.69], [-0.0, 3.586, -4.69], [1.553, 0.897, -2.781], [-1.553, 0.897, -2.781], [0.0, 3.586, -2.781], [-1.553, 2.69, -2.193], [0.0, 0.0, -2.193], [1.553, 2.69, -2.193], [-1.553, 2.69, -0.294], [0.0, 0.0, -0.294], [1.553, 2.69, -0.294], [1.553, 0.897, 0.294], [-1.553, 0.897, 0.294], [0.0, 3.586, 0.294], [1.553, 0.897, 2.193], [-1.553, 0.897, 2.193], [0.0, 3.586, 2.193], [-1.553, 2.69, 2.781], [0.0, 0.0, 2.781], [1.553, 2.69, 2.781], [-1.555, 2.691, 4.689], [0.0, -0.002, 4.689], [1.555, 2.691, 4.689], [1.55, 0.899, 5.264], [-1.549, 0.899, 5.264], [0.0, 3.582, 5.264], [-1.543, 0.902, 7.174], [1.544, 0.902, 7.174], [0.0, 3.577, 7.172], [0.0, 5.36, 7.744], [-1.569, 2.7, 7.743], [1.57, 2.7, 7.743], [0.0, 5.283, 9.652], [-1.64, 2.739, 9.649], [1.641, 2.739, 9.649], [0.0, 3.483, 10.239], [1.464, 0.949, 10.232], [-1.463, 0.949, 10.232], [0.0, 1.803, 11.674], [-1.581, 2.702, 13.295], [0.0, 5.351, 13.295], [1.582, 2.702, 13.295], [3.105, 1.801, 14.987], [0.001, 1.795, 14.974], [-3.104, 1.801, 14.987], [1.548, 0.901, 16.795], [-1.547, 0.901, 16.795], [0.0, 3.582, 16.796], [3.104, 1.801, 18.544], [0.001, 1.799, 18.556], [-3.103, 1.801, 18.544], [-1.554, 2.695, 20.318], [0.0, 0.004, 20.318], [1.555, 2.695, 20.318], [3.106, 1.79, 22.096], [0.0, 1.792, 22.096], [-3.105, 1.79, 22.096], [1.553, 0.894, 23.842], [-1.552, 0.894, 23.842], [0.0, 3.583, 23.84]]}}], "notes_on_the_results": {"notes": ["the search could add or remove atoms at the chemical potentials given, as if from a reservoir, and the interface energy includes what that gained; had the two crystals been their only source, with pure elements left over, the same cells would give 1.93 J/m², or less if those elements reacted in turn"]}, "run_times": ["structure search with the learned potential PET-MAD, 2 runs (82 to 192 atoms): 426 to 1,352 s each on 16 vCPUs (AMD EPYC).", "r²SCAN relaxation in our DFT code (82 atoms): 151 s on 16 vCPUs (AMD EPYC).", "r²SCAN single point in our DFT code (82 atoms): 227 s on 16 vCPUs (AMD EPYC)."]}